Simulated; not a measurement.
{"formula": "ZnAl2Te4", "space_group": "I-4", "property": "surface energy and band edges", "of": {"face": "(1 1 0)", "terminations": ["half a plane of AlTe2, with Te at 2.01 Å beneath it as cut", "half a plane of AlTe2, with Te at 2.01 Å beneath it as cut"]}, "method": {"name": "r²SCAN+rVV10 on a slab, with HSE06 for the band edges that are marked so", "program": "dft", "known_error": "In our tests on ten faces, ionisation energies were on average 0.4 eV off in HSE06 and 0.8 in r²SCAN, and up to 1.1 and 1.7 too low (MgO), and seven faces' affinities 0.3 and 0.4 eV off on average, and up to 0.9 and 1.2; the surface energy is untested."}, "notes": ["The band edges are the crystal's own, and leave out the face's states in the gap, which either side may hold.", "The cut leaves half of one plane on each side, and a face that ends in a whole plane can have very different values.", "The cut breaks 4.0 Al–Te (2.63 Å) and 2.0 Zn–Te (2.65 Å) bonds per nm², for the two new faces together.", "The slab's two sides end in the same planes, but their atoms may lie differently, so its energy and stress are their means, and any pair of numbers has one for each.", "The slab is bare and stoichiometric. A learned potential (PET-OMat) chose its cut and starting positions, from which r²SCAN+rVV10 relaxed it, with its middle held. A reconstruction may have been missed.", "The remaining notes are on the crystal's structure and ground state.", "The gap in r²SCAN+rVV10 is typically 20 to 30% too narrow, by our tests.", "With spin–orbit coupling a gap in r²SCAN+rVV10 is usually too narrow, so it needn't be nearer the real one than the gap without."], "caution": "Some of these results are doubtful; see the notes after them.", "structure": {"cell": {"a": 6, "c": 11.829}, "sites": [["Zn", "2a", 0, 0, 0], ["Al", "2b", 0, 0, 0.5], ["Al", "2c", 0, 0.5, 0.25], ["Te", "8g", 0.2349, 0.2617, 0.6328]], "relaxed_in": "r²SCAN+rVV10", "starting_structure": "a calculated one from the Materials Project", "slab": {"atoms": 84, "thickness_A": 25.5, "surface_cell": {"a": 7.28, "b": 14.03, "gamma": 100.7}}}, "values": {"mean_surface_energy_J_per_m2": 0.61, "ionisation_energy_eV": [6.01, 6.03], "electron_affinity_eV": [3.96, 3.98], "ionisation_energy_hse06_eV": [6.25, 6.27], "electron_affinity_hse06_eV": [3.81, 3.83], "filled_surface_states_above_valence_top_eV": 0.59, "mean_tensile_surface_stress_averaged_over_directions_N_per_m": 0.1, "outer_atoms_move_out_from_slab_middle_A": [{"Te": {"least": 0.09, "greatest": 0.21}, "Al": -0.41}, {"Te": 0.15, "Al": -0.41}]}, "ground_state": {"method": "r²SCAN+rVV10", "program": "dft", "energy_above_hull_meV_per_atom": 0, "magnetic_order": "none"}, "notes_on_the_results": {"notes": ["The values leave out spin–orbit coupling, which takes the crystal's gap from 2.05 to 1.78 eV, and can move both band edges.", "Another cut of this face gives 0.64 J/m².", "Another cut of this face, which the learned potential puts about as low or lower, wasn't calculated to the end or failed a check."]}, "run_times": {"this_property": ["The learned potential PET-OMat, first guess at the structure, which DFT may not use (7 atoms): 9 s on 4 vCPUs (AMD EPYC).", "The learned potential PET-OMat, screening and relaxations of candidate slabs, 4 runs (at most 128 atoms): from 41 s (1 face) to 6.2 min (14 faces) on 16 vCPUs, summing to 9.7 min.", "r²SCAN+rVV10 single point, 28 runs: from 11 s (14 atoms, 36 k-points) to 5.5 min (84 atoms, 25 k-points, cell with vacuum) on 16 vCPUs (AMD EPYC), summing to 34 min.", "r²SCAN+rVV10 single point, 7 runs: from 9 s (7 atoms, 72 k-points) to 50 s (7 atoms, 1,024 k-points) on 4 vCPUs, summing to 2.2 min.", "r²SCAN+rVV10 relaxation in a fixed cell, 8 runs (cell with vacuum): from 31 s (28 atoms, 6 k-points, 5 steps) to 2.5 min (84 atoms, 4 k-points, 6 steps) on 16 vCPUs (AMD EPYC), summing to 12 min.", "r²SCAN+rVV10 single point with band energies, 4 runs (cell with vacuum): from 1.7 min (42 atoms, 8 k-points, bands at 18 k-points) to 4.3 min (84 atoms, 9 k-points, bands at 14 k-points) on 16 vCPUs (AMD EPYC), summing to 14 min.", "r²SCAN+rVV10 single point with band energies, 2 runs (7 atoms, bands at 1 k-point): 5 s (32 k-points) and 10 s (4×4×4 k-mesh) on 4 vCPUs (AMD EPYC).", "HSE06 single point with band energies (7 atoms, 4×4×4 k-mesh, bands at 2 k-points): 20 s on 16 vCPUs (AMD EPYC).", "HSE06 single point, 2 runs (cell with vacuum): 12 min (28 atoms, 6 k-points) and 25 min (56 atoms, 2 k-points) on 16 vCPUs.", "HSE06 single point, 2 runs (56 atoms, 4 k-points, cell with vacuum): 44 to 51 min each on 32 vCPUs (AMD EPYC).", "Together these used 80 vCPU-hours.", "These runs were for 8 cuts of its faces together."]}}